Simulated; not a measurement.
{"formula": "Ba(H2PO4)2", "space_group": "Pccn", "property": "band gap", "method": {"name": "HSE06, without phonons or spin–orbit coupling, but for the values that name the coupling", "program": "dft"}, "caution": "The crystal's structure or ground state is in some doubt; see the notes after the results.", "values": {"band_gap_eV": 7.57, "gap_type": "direct", "valence_top_at": "Γ", "conduction_bottom_at": "Γ", "least_direct_gap_eV": 7.57, "band_gap_with_spin_orbit_eV": 7.57}, "structure": {"cell": {"a": 7.801, "b": 10.312, "c": 8.559}, "sites": [["Ba", "4c", 0.25, 0.25, 0.0981], ["H", "8e", 0.0861, 0.5817, 0.2013], ["H", "8e", 0.1798, 0.6149, 0.9506], ["P", "8e", 0.0722, 0.5748, 0.7097], ["O", "8e", 0.0312, 0.0722, 0.2504], ["O", "8e", 0.0805, 0.1409, 0.8608], ["O", "8e", 0.0961, 0.6471, 0.8719], ["O", "8e", 0.237, 0.5687, 0.6174]], "relaxed_in": "r²SCAN", "starting_structure": "a measured one from the Crystallography Open Database"}, "ground_state": {"method": "r²SCAN", "program": "dft", "energy_above_hull_meV_per_atom": 0, "band_gap_eV": 6.41, "magnetic_order": "none"}, "notes_on_the_results": {"notes": ["Spin–orbit coupling doesn't change the gap in r²SCAN on this structure, and so is taken not to change HSE06's.", "The remaining notes are on the crystal's structure and ground state.", "Learned potentials relaxed some other structures of this formula and put them higher, and DFT didn't calculate them, so one may still be lower."], "on_the_method": {"known_error": "In our tests on 19 crystals other than halides to which it gave over 6 eV, HSE06 missed the measured gap, mostly an edge of absorption, by 0.65 eV on average, and was usually too narrow."}}, "run_times": {"this_property": ["HSE06 single point with band energies (60 atoms, 8 k-points, bands at 4 k-points): 41 s on 16 vCPUs (AMD EPYC).", "r²SCAN+SOC single point with band energies (60 atoms, 3×3×3 k-mesh, with a search for the band edges over many further k-points): 45 s on 16 vCPUs (AMD EPYC).", "Together these used 23 vCPU-minutes.", "Of these, the runs added for a study of the band edges with spin–orbit coupling (methods run: r²SCAN+SOC) used 12 vCPU-minutes.", "A calculation may also rest on runs that weren't added for it."]}}